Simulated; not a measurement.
{"formula": "PtS", "space_group": "P4_2/m", "property": "core-level shift in X-ray photoemission", "of": {"line": "Pt 4f", "reference": "platinum, in space group 225"}, "method": {"name": "r²SCAN without spin–orbit coupling, with a core electron taken out of one atom in a supercell of 32 atoms, and the valence electrons relaxed (ΔSCF). Our own script subtracts the reference crystal's result", "program": "VASP 6.6.1, with our DFT code and pydefect 0.10.1 for a charged supercell's images", "known_error": "In our tests on 31 lines of mostly covalent crystals with a gap and no oxygen or halogen, it missed the measured shifts by 0.3 eV on average, usually too high, and by about 0.9 in diamond, AlN and ZnS, while in ionic oxides most shifts were about 1 eV too high."}, "notes": ["The hole leaves the supercell charged. The screening part includes a correction of +0.16 eV for its periodic images, with the electrons' permittivity of 15.6 to 16.2 that our DFT code gives in r²SCAN.", "Counted from the valence band's top, as the known error's measurements of such crystals are too, a shift tells as much of that top as of the atom's charge. Counted from the Fermi level, as most spectra are, the line would lie higher by up to that top's real distance from the conduction band. The top is r²SCAN's, whose error differs between kinds of state, so a small shift between two crystals with unlike tops may be the functional's.", "The sites of Pt are numbered as the structure lists them, and a value without a site is the mean over its atoms.", "A positive shift is a higher binding energy than the reference's. The initial-state part is from the level's depth in the ground state, and the screening part is positive where the hole is screened less well than in the reference. Satellites, vibrations and surfaces are left out.", "The level's depth is from the crystal's own cell, and the screening part from two runs of the supercell with the same settings, with the hole and without. There the hole's atom is a species of its own, and the others may have softer PAW files.", "The reference was calculated at its measured structure.", "The remaining notes are on the crystal's structure and ground state.", "A real form can lie above another if it is made at high pressure or temperature. DFT can also misrank two forms, as r²SCAN puts rutile above anatase, and hcp Co above bcc."], "caution": "The crystal's structure or ground state is in some doubt; see the notes after the results.", "values": {"binding_energy_from_the_valence_band_top_eV": 71.79, "binding_energy_shift_eV": 0.72, "initial_state_part_eV": -0.35, "screening_part_eV": 1.07, "binding_energy_from_the_valence_band_top_by_site_eV": {"Pt1": 71.72, "Pt2": 71.83, "Pt3": 71.81}, "binding_energy_shift_by_site_eV": {"Pt1": 0.65, "Pt2": 0.76, "Pt3": 0.74}, "initial_state_part_by_site_eV": {"Pt1": -0.54, "Pt2": -0.27, "Pt3": -0.3}, "screening_part_by_site_eV": {"Pt1": 1.19, "Pt2": 1.03, "Pt3": 1.03}, "counted_from": "the valence band's top", "reference_counted_from": "the Fermi level"}, "structure": {"cell": {"a": 6.449, "c": 6.618}, "sites": [["Pt", "2c", 0, 0.5, 0], ["Pt", "2e", 0, 0, 0.25], ["Pt", "4j", 0.4709, 0.2557, 0], ["S", "8k", 0.1936, 0.3073, 0.227]], "relaxed_in": "r²SCAN", "starting_structure": "a calculated one from the Materials Project"}, "ground_state": {"method": "r²SCAN", "program": "our DFT code", "energy_above_hull_meV_per_atom": 36, "magnetic_order": "none"}, "notes_on_the_results": {"notes": ["In r²SCAN, whose gaps are usually too narrow, the hole at Pt2 pulls an empty level down to the valence band, and 0.1 electrons fall into it. That makes the energy less sure than usual. If a real hole does so too, its line has satellites, and this is the energy of its best screened part.", "The remaining notes are on the crystal's structure and ground state.", "The crystal lies 36 meV per atom above another structure of this formula, a measured one (COD 1011334) in space group P4_2/mmc.", "In r²SCAN, a gap as narrow as this crystal's is often half the real one, or less."]}, "run_times": {"this_property": ["Our DFT code, r²SCAN DFPT permittivity and Born charges with their ground state (16 atoms, 128 k-points, 360-point k-mesh for the field's response in a reduced basis): 10 min on 16 vCPUs (AMD EPYC).", "pydefect, image-charge correction: 2 s on 4 vCPUs (AMD EPYC).", "Its runs, timed or not, include those on its reference."]}}